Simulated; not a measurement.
{"formula": "BaPdGa2Ge", "space_group": "I4mm", "property": "optical response and colour of a metal", "method": {"name": "r²SCAN", "program": "dft", "known_error": "In our tests on 21 metals, its reflectance near 633 nm missed the measured one by 4 percentage points in the median, but by 19 to 28 in copper, TiN and AuAl₂, and in an earlier test by 38 in VN."}, "notes": ["The spectrum is that of independent particles, without local fields or spin–orbit coupling. The free electrons' damping isn't calculated, but taken as 0.1 eV. The transitions between bands are smeared by 0.1 eV, and their lifetimes, which would smooth peaks and dips, are left out.", "A reflectance is a flat surface's at normal incidence, and the colour is that of its mirror reflection in daylight. They and ε are means over polarisations. The film is free-standing and has that mean ε, and the sunlight is AM1.5G. The sphere is far smaller than the wavelength, and a value for a range is a mean over photon energy.", "The lowest plasmon is taken as the first energy at which ε₁ rises through zero with an ε₂ under 2, or under 5 if that zero is sharp. The strongest peak of energy loss can lie far higher. Over 8 eV ε₁ often grazes zero, so the plasmon can be many eV wide, and another zero could have counted. Its energy hasn't been tested against measurement."], "values": {"unscreened_plasma_energy_of_free_electrons_eV": 5.21, "least_unscreened_plasma_energy_over_polarisations_eV": 4.19, "polarisation_of_plasmon_and_onset": "across c", "lowest_plasmon_eV": 12.2, "interband_onset_eV": null, "reflectance_percent": {"450 nm": 54, "550 nm": 54, "633 nm": 55, "650 nm": 55}, "permittivity_at_633_nm": {"ε1": -2.7, "ε2": 21}, "interband_ε2": {"0.5 eV": 45, "0.75 eV": 22, "1 eV": 14, "1.25 eV": 15, "1.5 eV": 18, "2 eV": 20, "3 eV": 12, "5 eV": 5.6}, "plasmonic_quality_−ε1/ε2_at_633_nm": 0.13, "colour_CIELAB": {"L*": 79, "a*": 2, "b*": 0, "C*": 2}, "sunlight_absorbed_by_an_opaque_piece_percent": 42, "daylight_through_a_10_nm_film_percent": 27, "width_of_hyperbolic_range_eV": 0.0, "absorption_of_a_small_sphere_in_water_um2_per_um3": {"400 to 700 nm": 17, "700 to 1350 nm": 7.1}, "mean_interband_ε2_from_800_to_2500_nm": 20}, "structure": {"cell": {"a": 4.451, "c": 11.025}, "sites": [["Ba", "2a", 0, 0, 0], ["Pd", "2a", 0, 0, 0.3632], ["Ga", "4b", 0, 0.5, 0.2498], ["Ge", "2a", 0, 0, 0.6031]], "relaxed_in": "r²SCAN", "starting_structure": "a calculated one, made by putting other elements into a structure from the Materials Project or the Crystallography Open Database and relaxing it with the learned potential PET-OMat"}, "ground_state": {"method": "r²SCAN", "program": "dft", "energy_above_hull_meV_per_atom": 19, "magnetic_order": "none"}, "notes_on_the_results": {"notes": ["The free electrons' plasma energy is 5.21 eV (5.6 across c and 4.2 along c). The plasmon is given for light polarised across c, where the crystal conducts best. That polarisation's ε₁ first rises through zero at 1.40 eV, but with an ε₂ of 18 that is too damped to count as a plasmon. The lowest zero that is sharp, or has little loss, is the plasmon at 12.20 eV.", "Up to 8 eV, the mean ε₂ of the transitions between bands has a local peak of 22 at 1.8 eV. For light polarised across c, the ε₂ of the transitions between bands is already over 1 at 0.3 eV, the lowest energy that is looked at, so no onset is given. A clear window, in which it stays under 1 just above the plasmon, is looked for only where the plasmon lies under 5 eV.", "At 633 nm, by axis, ε is −5.3 + 26i across c and 2.5 + 12i along c. Depending on the polarisation, it reflects 62% across c and 43% along c, a contrast of 19 points.", "The absorption of a small sphere of it in water has no strong, clear peak between 0.5 and 5 eV, but rises to 93 μm² per μm³ by 5 eV. The sphere's plasmon needs ε₁ near −3.5 and a small ε₂.", "From 1.80 eV to 3.03 eV, ε₁ is negative for one polarisation and positive for another, and that is the widest of several such stretches. But to count as hyperbolic it has to be larger in size than ε₂ in both, and no such range is 0.05 eV wide. Within that stretch it comes nearest at 2.20 eV, where ε is −8.0 + 16i across c and 6.1 + 13i along c."]}, "run_times": {"this_property": ["r²SCAN single point with independent-particle optics (5 atoms, 576 k-points, 42 empty bands): 5.8 min on 4 vCPUs (AMD EPYC)."]}}